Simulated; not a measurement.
{"formula": "Mg(ClO3)2·6H2O", "space_group": "P2_1/c", "property": "Bader charges", "method": {"name": "r²SCAN+rVV10, with Bader's analysis of the density", "program": "our DFT code", "known_error": "In our tests on over 100 crystals, our DFT code's and VASP's mean charges of an element differed by 0.01 e in the median, and by about 0.3 e at most, in perchlorates, where our DFT code's match a calculation with all the electrons."}, "notes": ["Sites are numbered by element in the order of the structure's list, and are given only where an element's atoms differ by 0.05 e or more.", "A Bader charge is not an oxidation state: in a salt it's usually smaller, and in an alloy it also counts how the atoms share the space.", "Our own script averages the atoms' charges, and gives any maximum of the density on a bond between two like atoms of a non-metal or metalloid to those atoms.", "The remaining notes are on the crystal's structure and ground state.", "In a crystal of molecules, the gap in r²SCAN+rVV10 was typically 35 to 45% narrower than by G₀W₀ in our tests."], "values": {"mean_charges_e": {"Mg": 1.78, "H": 0.64, "Cl": 2.17, "O": -1.15}, "charges_of_unlike_sites_e": {"O1": -1.3, "O2": -1.28, "O3": -0.99, "O4": -1.29, "O5": -1.0, "O6": -1.01}, "mean_basin_volumes_Å3": {"Mg": 4.5, "H": 1.9, "Cl": 11.6, "O": 17.7}}, "structure": {"cell": {"a": 6.281, "b": 6.448, "c": 13.424, "beta": 99.01}, "sites": [["Mg", "2a", 0, 0, 0], ["H", "4e", 0.0702, 0.089, 0.2031], ["H", "4e", 0.1688, 0.6483, 0.3439], ["H", "4e", 0.1758, 0.1651, 0.4214], ["H", "4e", 0.1647, 0.1114, 0.5337], ["H", "4e", 0.3484, 0.7094, 0.5854], ["H", "4e", 0.4161, 0.0266, 0.0786], ["Cl", "4e", 0.4766, 0.5527, 0.8018], ["O", "4e", 0.0412, 0.5716, 0.3553], ["O", "4e", 0.1054, 0.2023, 0.4785], ["O", "4e", 0.3, 0.3985, 0.8073], ["O", "4e", 0.313, 0.5782, 0.5508], ["O", "4e", 0.3205, 0.5417, 0.1447], ["O", "4e", 0.4301, 0.7645, 0.3631]], "relaxed_in": "r²SCAN+rVV10", "starting_structure": "a calculated one from the Materials Project"}, "ground_state": {"method": "r²SCAN+rVV10", "program": "our DFT code", "energy_above_hull_meV_per_atom": 43, "magnetic_order": "none"}, "run_times": {"this_property": ["Our DFT code, r²SCAN+rVV10 single point with Bader charges (54 atoms, 72 k-points): 21 s on 16 vCPUs (AMD EPYC)."]}}